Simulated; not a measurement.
{"formula": "Ni3TeO6", "space_group": "R3", "property": "relaxed structure and ground state", "method": {"name": "B3LYP", "program": "dft", "in_general": "The crystal is relaxed with density functional theory in a plane-wave PAW code, using B3LYP, a hybrid functional that was fitted to molecules, with a fifth of exact exchange, with spin. DFT starts from a learned potential's guess (PET-MAD or PET-OMat) where that lies near the starting structure, and from the starting structure too where the guess goes far. A few collinear magnetic orders are tried wherever a moment survives, and the relaxation keeps the starting symmetry unless such an order lowers it. All this is at 0 K, for perfectly ordered crystals, without zero-point energy, spin–orbit coupling, a Hubbard U or long-range dispersion forces. Here r²SCAN relaxes each crystal first and searches its magnetic orders. B3LYP then relaxes it again on a coarser k-mesh, and its energy is corrected to the usual mesh by the change that r²SCAN shows between the two. In HSE06, where we tested it, that leaves an error of about 2 meV per atom in an insulator, and up to 20 in a metal. Where both functionals give a crystal no moments and a gap of over 0.15 eV, and r²SCAN shows that the coarser mesh displaces its structure, that is corrected in the same way.", "caveats": ["Elemental Ni's magnetic order and energy are in doubt, since its d orbitals have several states. In our tests in HSE06, a ferromagnet of lower symmetry lay 0.05 eV per atom below the cubic one that was compared."]}, "notes": ["Elemental Ni's magnetic order and energy are in doubt, since its d orbitals have several states. In our tests in HSE06, a ferromagnet of lower symmetry lay 0.05 eV per atom below the cubic one that was compared."], "structure": {"cell": {"a": 5.156, "c": 13.946}, "sites": [["Ni", "3a", 0, 0, 0], ["Ni", "3a", 0, 0, 0.2036], ["Ni", "3a", 0, 0, 0.4929], ["Te", "3a", 0, 0, 0.6937], ["O", "9b", 0.03, 0.6921, 0.7631], ["O", "9b", 0.0416, 0.3718, 0.2694]], "relaxed_in": "B3LYP", "starting_structure": "a measured one from the Crystallography Open Database", "before_relaxation": {"space_group": "R3", "cell": {"a": 5.109, "c": 13.767}, "sites": [["Ni", "3a", 0, 0, 0], ["Ni", "3a", 0, 0, 0.2017], ["Ni", "3a", 0, 0, 0.4939], ["Te", "3a", 0, 0, 0.6958], ["O", "9b", 0.032, 0.6917, 0.7659], ["O", "9b", 0.04, 0.3702, 0.2718]]}}, "values": {"volume_Å3_per_atom": 10.7, "density_g_per_cm3": 6.2, "formation_energy_eV_per_atom": -1.262, "band_gap_eV": 3.46, "least_direct_gap_eV": 3.52, "magnetic_order": "antiferromagnetic", "net_spin_moment_μB_per_formula_unit": 0.0, "largest_atomic_spin_moment_μB": 1.69}, "measured": ["Measured at 292 K: a = 5.109 Å and c = 13.767 Å (Becker and Berger, Acta Crystallographica E, 2006; COD 2211031). The relaxed volume is 3.2% larger. In the measured cell, the relaxed fractional coordinates put every atom within 0.05 Å of its measured place."], "notes_on_the_results": {"notes": ["Relaxed Ni₃TeO₆: space group R3, 10 atoms in the primitive cell, 10.70 Å³ per atom, 6.20 g/cm³", "Neighbours: Ni1 has 6 O (3 at 2.05 and 3 at 2.12 Å) [NiO₆ octahedron, angles 81 to 102°]. Ni2 has 6 O (3 at 2.04 and 3 at 2.21 Å) [NiO₆ octahedron, angles 79 to 101°]. Ni3 has 6 O (3 at 2.06 and 3 at 2.15 Å) [NiO₆ octahedron, angles 75 to 103°]. Te has 6 O (3 at 1.93 and 3 at 1.97 Å) [TeO₆ octahedron, angles 83 to 97°]. O1 has 1 Te at 1.93 Å and 3 Ni (1 at 2.06, 1 at 2.12 and 1 at 2.21 Å). O2 has 1 Te at 1.97 Å and 3 Ni (1 at 2.04, 1 at 2.05 and 1 at 2.15 Å). The shortest Ni–Ni distance is 2.84 Å.", "Formation energy: −1.262 eV per atom, from ferromagnetic fcc Ni (space group Fm-3m), trigonal Te (space group P3_121) and O₂ molecules.", "Magnetism: undecided, since the lowest states are too close to rank with confidence. One has a net moment of 2.0 μB per formula unit, and the results here are for another, which is antiferromagnetic, with no net moment. That doubt is from r²SCAN's search. Spins are parallel out to 3.04 Å, and opposed in all of the Ni1–Ni2 pairs at 3.48 Å and in none of the Ni1–Ni3 pairs at 3.72 Å. The moments within atomic spheres, whose radii are about 0.4 of each atom's shortest bond and so grow with it, are Ni1 ±1.67, Ni2 ±1.69, Ni3 ±1.68, O1 ±0.11, O2 ±0.04 μB. r²SCAN searched the magnetic orders from 17 collinear starts, and its best with opposed spins was then relaxed in B3LYP, as were parallel spins. In B3LYP it lies 10.3 meV per Ni below them. In r²SCAN itself, the best order with opposed spins lies 17.8 meV per Ni below parallel spins.", "r²SCAN had relaxed the crystal to 10.34 Å³ per atom.", "Band gap (B3LYP): 3.46 eV, indirect. The least direct gap is 3.52 eV. That is in the zone of the magnetic cell, which is twice as large as the crystal's primitive cell and folds its bands. On this structure r²SCAN's gap is 1.75 eV, and its least direct gap is 1.82 eV."]}, "run_times": {"this_calculation": ["r²SCAN single point, 25 runs: from 4 s (10 atoms, 4×4×4 k-mesh, light settings) to 2.6 min (20 atoms, 256 k-points, spin-polarised) on 4 vCPUs, summing to 9.1 min.", "r²SCAN single point (20 atoms, 196 k-points, spin-polarised): 19 s on 16 vCPUs (AMD EPYC).", "r²SCAN relaxation, 3 runs (spin-polarised): from 10 s (10 atoms, 98 k-points, 5 steps) to 34 s (20 atoms, 49 k-points, 5 steps) on 4 vCPUs, summing to 67 s.", "B3LYP single point, 2 runs (spin-polarised): 30 s (10 atoms, 4×4×4 k-mesh) and 41 s (20 atoms, 32 k-points) on 16 vCPUs (AMD EPYC).", "PBEsol+U single point, 2 runs (spin-polarised): 4 s (10 atoms, 3×3×3 k-mesh) and 20 s (20 atoms, 16 k-points) on 4 vCPUs (AMD EPYC).", "B3LYP single point, 2 runs (spin-polarised): 43 s (10 atoms, 4×4×4 k-mesh) and 79 s (20 atoms, 32 k-points) on 16 vCPUs (AMD EPYC).", "B3LYP relaxation, 2 runs (spin-polarised, 6 steps): 43 s (10 atoms, 4×4×4 k-mesh) and 91 s (20 atoms, 32 k-points) on 16 vCPUs (AMD EPYC).", "r²SCAN single point with band energies, 3 runs (20 atoms, 196 k-points, spin-polarised): from 14 s (bands at 47 k-points) to 30 s (bands at 18 k-points) on 16 vCPUs (AMD EPYC), summing to 60 s.", "B3LYP single point with band energies (20 atoms, 32 k-points, bands at 2 k-points, spin-polarised): 2.0 min on 16 vCPUs (AMD EPYC).", "Together these used 3.0 vCPU-hours."]}}